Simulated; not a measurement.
{"formula": "Bi2B8O15", "space_group": "P2_1", "property": "relaxed structure and formation energy", "method": {"name": "r²SCAN", "program": "dft", "known_error": "On oxides and halides in our tests, it missed measured formation enthalpies by 0.07 eV per atom and volumes by 1% on average. Its competing phases and elements may have used any of our builds. Put on one zero, their energies agreed within 0.13 meV per atom in nine of ten, but about one magnetic run in fifty ended in another state."}, "notes": ["A learned potential took the relaxation's first steps, and DFT finished it. No distortion of lower symmetry was looked for, except any that an order of spins or orbitals brings, so the crystal may be unstable against one.", "The values with spin–orbit coupling rest on a further run, with no atom moved. All the others leave it out. In our tests on four compounds of Pb, formation energies lay 0.12 eV per atom below measured enthalpies on average without the coupling, and 0.03 below with it.", "The hull is built from a list of measured and predicted phases of these elements, in the same method. Most of those were relaxed by a learned potential and then loosely by DFT, which in a few left the potential's cell as it was.", "Without spin–orbit coupling, which lowers free atoms of Tl, Pb, Bi and Po, the cohesive energy is too high.", "A label such as Bi1 counts that element's sites, in the structure's order.", "The formation energy is relative to rhombohedral Bi, α-rhombohedral B and O₂ molecules.", "With spin–orbit coupling a gap in r²SCAN is usually too narrow, so it needn't be nearer the real one than the gap without."], "caution": "Some of these results are doubtful; see the notes after them.", "structure": {"cell": {"a": 4.324, "b": 22.235, "c": 6.489, "beta": 105.02}, "sites": [["Bi", "2a", 0.112, 0, 0.3948], ["Bi", "2a", 0.3243, 0.1366, 0.165], ["B", "2a", 0.0442, 0.3204, 0.2809], ["B", "2a", 0.0658, 0.2944, 0.9301], ["B", "2a", 0.072, 0.1385, 0.5827], ["B", "2a", 0.1153, 0.2513, 0.588], ["B", "2a", 0.1876, 0.8861, 0.0107], ["B", "2a", 0.216, 0.4979, 0.2349], ["B", "2a", 0.349, 0.6354, 0.2017], ["B", "2a", 0.3632, 0.9958, 0.9821], ["O", "2a", 0.0867, 0.3063, 0.4884], ["O", "2a", 0.0995, 0.096, 0.4169], ["O", "2a", 0.1048, 0.1987, 0.4852], ["O", "2a", 0.1109, 0.0021, 0.7825], ["O", "2a", 0.1124, 0.8441, 0.1482], ["O", "2a", 0.1177, 0.8723, 0.7951], ["O", "2a", 0.1543, 0.2522, 0.8064], ["O", "2a", 0.1601, 0.2838, 0.1468], ["O", "2a", 0.1728, 0.641, 0.9963], ["O", "2a", 0.2435, 0.6344, 0.3805], ["O", "2a", 0.3251, 0.1304, 0.7819], ["O", "2a", 0.3209, 0.4971, 0.0551], ["O", "2a", 0.3242, 0.9378, 0.0918], ["O", "2a", 0.3392, 0.0405, 0.1433], ["O", "2a", 0.3933, 0.4944, 0.4403]], "relaxed_in": "r²SCAN", "before_relaxation": {"source": "a calculated one from the Materials Project", "space_group": "P2_1", "cell": {"a": 4.311, "b": 22.196, "c": 6.47, "beta": 105.21}, "sites": [["Bi", "2a", 0.1061, 0, 0.3922], ["Bi", "2a", 0.323, 0.1384, 0.1685], ["B", "2a", 0.0382, 0.3215, 0.2822], ["B", "2a", 0.0624, 0.295, 0.9311], ["B", "2a", 0.0626, 0.1388, 0.5825], ["B", "2a", 0.1101, 0.2519, 0.5886], ["B", "2a", 0.1959, 0.8868, 0.0125], ["B", "2a", 0.2143, 0.4985, 0.2352], ["B", "2a", 0.3576, 0.6364, 0.2005], ["B", "2a", 0.3662, 0.9971, 0.9834], ["O", "2a", 0.081, 0.3071, 0.4901], ["O", "2a", 0.091, 0.0965, 0.416], ["O", "2a", 0.0961, 0.1993, 0.4843], ["O", "2a", 0.1136, 0.0027, 0.782], ["O", "2a", 0.1195, 0.8444, 0.149], ["O", "2a", 0.1286, 0.873, 0.7959], ["O", "2a", 0.152, 0.2526, 0.808], ["O", "2a", 0.1589, 0.2851, 0.149], ["O", "2a", 0.1803, 0.6435, 0.9949], ["O", "2a", 0.254, 0.6348, 0.381], ["O", "2a", 0.3157, 0.131, 0.7834], ["O", "2a", 0.3169, 0.4987, 0.0535], ["O", "2a", 0.329, 0.9388, 0.0945], ["O", "2a", 0.3395, 0.0417, 0.1447], ["O", "2a", 0.393, 0.4939, 0.441]]}}, "values": {"formation_energy_eV_per_atom": -2.345, "energy_above_hull_meV_per_atom": 10, "cohesive_energy_eV_per_atom": 6.21, "band_gap_eV": 5.06, "gap_is_direct": false, "least_direct_gap_eV": 5.39, "density_g_per_cm3": 4.1, "volume_Å3_per_atom": 12.05, "magnetic_order": "none", "formation_energy_with_spin_orbit_eV_per_atom": -2.305, "band_gap_with_spin_orbit_eV": 4.41, "least_direct_gap_with_spin_orbit_eV": 4.58, "dimensions_of_bonding": 3, "is_polar": true, "nearest_neighbours_Å": {"B–O": 1.34, "Bi–O": 2.13}, "neighbours": {"Bi1": "7 O at 2.13 to 3.03 Å [1 more O at 3.44 Å]", "Bi2": "6 O at 2.13 to 2.85 Å [1 more O at 3.05 Å]", "B1, B2, B4, B5, B6 and B7": "3 O at 1.34 to 1.39 Å", "B3 and B8": "4 O at 1.45 to 1.50 Å", "O1, O5, O6, O7, O8 and O10": "2 B at 1.35 to 1.45 Å (119 to 133° apart)", "O2 and O14": "1 B at 1.46 to 1.47 Å and 2 Bi at 2.14 to 2.30 Å", "O3 and O13": "2 B (1 at 1.34 and 1 at 1.50 Å) (124 to 130° apart) and 1 Bi at 2.75 to 2.85 Å", "O4 and O11": "2 B at 1.39 to 1.47 Å (124 to 125° apart) and 1 Bi at 2.49 to 2.52 Å", "O9 and O15": "1 B at 1.36 Å and 2 Bi (1 at 2.13 and 1 at 2.65 to 2.67 Å)", "O12": "2 B at 1.36 and 1.45 Å (133° apart) and 1 Bi at 3.03 Å"}, "shortest_distances_of_other_pairs_Å": {"Bi–B": 3.07, "Bi–Bi": 3.61}, "lowest_mixture_of_other_formulas": [{"formula": "BiB3O6", "space_group": "Pca2_1", "share_of_atoms": 0.8, "formation_energy_eV_per_atom": -2.307, "structure_is_from": "the Materials Project"}, {"formula": "B2O3", "space_group": "P3_121", "share_of_atoms": 0.2, "formation_energy_eV_per_atom": -2.544, "structure_is_from": "the Materials Project"}], "energy_above_that_mixture_meV_per_atom": 10}, "measured": ["Measured: volume 11.91 Å³/atom (293 K, diffraction)."], "notes_on_the_results": {"notes": ["Through its 7 O, Bi1 shares edges with 1 Bi and 2 B, and corners with 2 Bi and 6 B. Through its 6 O, Bi2 shares edges with 1 Bi and 2 B, and corners with 2 Bi (Bi–O–Bi 129°) and 4 B. Through its 3 to 4 O, each B shares an edge with 0 to 1 Bi, and corners with 0 to 3 Bi and 2 to 3 B (B–O–B 119 to 133°).", "Another structure of this formula, one from the Materials Project in space group P-1, is level with the crystal, and has nearly the same volume.", "The relaxed crystal is itself among the listed phases, one from the Materials Project, and the Materials Project or the COD lists a sample in its space group.", "No moments survive from a start with parallel spins.", "The band gap is indirect, from the zone-boundary point k = (0.5, 0, −0.5) to Γ. The least direct gap lies at the zone-boundary point k = (0.5, 0, −0.5). Here k is in the reciprocal axes of the conventional cell.", "Its band edges weren't searched for again with spin–orbit coupling, so its gap with that may be too wide.", "Without spin–orbit coupling, a wide gap in r²SCAN of an oxide of Bi is typically within about 10% of the measured edge of absorption."]}, "run_times": {"relaxation_and_ground_state": ["The learned potential PET-MAD, first guess at the structure, which DFT may not use (50 atoms): 32 s on 4 vCPUs (AMD EPYC).", "r²SCAN single point, 2 runs (50 atoms): 36 s (21 k-points, spin-polarised) and 43 s (70 k-points) on 16 vCPUs (AMD EPYC).", "r²SCAN single point (50 atoms, 15 k-points): 48 s on 4 vCPUs (AMD EPYC).", "r²SCAN relaxation (50 atoms, 21 k-points, 9 steps): 54 s on 16 vCPUs (AMD EPYC).", "r²SCAN single point with band energies, 3 runs (50 atoms, 21 k-points): from 40 s (bands at 30 k-points) to 74 s (bands at 78 k-points) on 16 vCPUs (AMD EPYC), summing to 2.7 min.", "r²SCAN+SOC single point with band energies (50 atoms, 15 k-points, bands at 13 k-points): 73 s on 16 vCPUs (AMD EPYC).", "Together these used 1.7 vCPU-hours."]}}